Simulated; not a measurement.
{"formula": "NaBeCl3", "space_group": "P-1", "property": "electric field gradients and quadrupole couplings", "method": {"name": "r²SCAN+rVV10", "program": "dft", "known_error": "In our tests on 74 crystals, 83 quadrupole couplings of various elements lay typically 10% from the measured ones, and within 25% four times in five, though small ones can be far off."}, "notes": ["The gradients are for atoms at rest. Vzz is the tensor's principal value of largest size. A coupling is the size of eQVzz/h, for the isotope's tabulated quadrupole moment Q (Stone, IAEA, INDC(NDS)-0833, 2021). A site's number counts its element's sites in the structure's order.", "The remaining notes are on the crystal's structure and ground state.", "The gap of a halide in r²SCAN+rVV10 is typically 25 to 35% too narrow, by our tests."], "caution": "Some of these results are doubtful; see the notes after them.", "values": {"sites": {"Na": {"Vzz_1e21_V_per_m2": 0.65, "asymmetry": 0.7, "isotope": "23Na", "quadrupole_coupling_size_MHz": 1.62, "highest_NQR_line_MHz": 0.875}, "Be": {"Vzz_1e21_V_per_m2": -0.26, "asymmetry": 0.9, "isotope": "9Be", "quadrupole_coupling_size_MHz": 0.336, "highest_NQR_line_MHz": 0.189}, "Cl1": {"Vzz_1e21_V_per_m2": 7.88, "asymmetry": 0.07, "Vzz_axis": "towards a neighbouring Be", "isotope": "35Cl", "quadrupole_coupling_size_MHz": 15.6, "highest_NQR_line_MHz": 7.79}, "Cl2": {"Vzz_1e21_V_per_m2": 8.52, "asymmetry": 0.18, "Vzz_axis": "towards a neighbouring Be", "isotope": "35Cl", "quadrupole_coupling_size_MHz": 16.8, "highest_NQR_line_MHz": 8.46}, "Cl3": {"Vzz_1e21_V_per_m2": -7.85, "asymmetry": 0.06, "Vzz_axis": "at 85° to its shortest bond (to Be)", "isotope": "35Cl", "quadrupole_coupling_size_MHz": 15.5, "highest_NQR_line_MHz": 7.76}}}, "structure": {"cell": {"a": 6.581, "b": 6.63, "c": 6.907, "alpha": 67.94, "beta": 61.09, "gamma": 61.88}, "sites": [["Na", "2i", 0.0595, 0.246, 0.2456], ["Be", "2i", 0.2933, 0.1421, 0.6409], ["Cl", "2i", 0.048, 0.8187, 0.3016], ["Cl", "2i", 0.3091, 0.3312, 0.7925], ["Cl", "2i", 0.4912, 0.2064, 0.2926]], "relaxed_in": "r²SCAN+rVV10", "starting_structure": "a calculated one from the Alexandria database"}, "ground_state": {"method": "r²SCAN+rVV10", "program": "dft", "energy_above_hull_meV_per_atom": 26, "magnetic_order": "none"}, "notes_on_the_results": {"notes": ["By Löwdin's projections, Cl1's p orbital along the axis of Vzz holds 1.72 electrons, and the two across it 1.90 each on average; Cl2's p orbital along the axis of Vzz holds 1.72 electrons, and the two across it 1.90 each on average; Cl3's p orbital along the axis of Vzz holds 1.89 electrons, and the two across it 1.73 each on average. These counts move charge from anions to cations, so they compare only between sites with like neighbours, and to about 0.03 electron. In our tests an imbalance of under 0.2 electron followed the gradient poorly.", "Where the asymmetry is near 1, Vzz's sign and axis say little."]}, "run_times": {"this_property": ["r²SCAN+rVV10 single point with electric field gradients (10 atoms, 210 k-points): 12 s on 16 vCPUs (Intel Xeon).", "r²SCAN+rVV10 single point (10 atoms, 210 k-points): 11 s on 16 vCPUs (Intel Xeon).", "Together these used 6.1 vCPU-minutes."]}}